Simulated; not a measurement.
{"conductor": "RhAl (CsCl type)", "space_group": "Pm-3m (221)", "shape": "a free-standing (110) film", "atoms_in_the_bare_cut's_repeat": "Al2Rh2", "nominal_thickness_nm_at_r²SCAN's_lattice": 0.42, "series": ["The (110) films of RhAl (CsCl type)"], "about": "The ballistic conductance counts the channels that are open along the current, with the atoms at rest. It's the most that this perfect periodic structure could pass, with ideal contacts, and isn't a resistivity: a real line conducts far less once it's longer than a mean free path, and roughness can scatter its surface's states most.", "method": "Plane-wave PAW DFT in VASP, in r²SCAN, PBEsol, RPBE and PBEsol+SOC, at 450 eV, with the datasets Al and Rh_pv, about 15 Å of vacuum and no dipole correction. The structure is r²SCAN's, and in PBEsol and RPBE it's scaled evenly to that method's own bulk volume, without being relaxed again. PBEsol+SOC adds spin–orbit coupling to PBEsol's converged potential, without further self-consistency. The self-consistent run, which gives the work function, has a Gaussian smearing of 0.06 eV, and k-points that span 60 Å or more. In its fixed potential we took the bands and their slopes at 494 k-points in r²SCAN, on a mesh that is 2 times as fine near the Fermi level. Our own script then continued each level linearly across its cell of that mesh, found the chemical potential at 300 K, and averaged the number of open channels over the electrons' energies. The bulk's values are calculated likewise, along the same direction. The nominal thickness is that of a layer that holds the conductor's atoms at the bulk's mean volume for an atom. The excess energy is at 0 K, over as much of the bulk crystal as its atoms make. 1 fΩ m² is 10⁻¹⁵ Ω m², and one quantum is 77.5 µS.", "structure_found_by": "It's a flat cut through the crystal. It keeps r²SCAN's bulk lattice along its plane, in the shortest repeat. PBEsol relaxed all its atoms, both as cut and from a shaken start with no symmetry. The shaken one ended no lower, to within 4 meV, so r²SCAN then relaxed the other. Longer repeats and other packings weren't searched, so it needn't be the lowest form, and a real film might reconstruct or break up. r²SCAN's relaxation has 0.1 eV of smearing, and k-points that span 40 Å or more. With those it also tried a start with parallel moments and one with mixed signs. No moment of 0.1 μB stayed that lowers the cell by 3 meV, so the final runs start with no spin.", "tests": "Our sums gave free electrons' exact conductance within 1% in one, two and three dimensions, but they can miscount at a node or a small gap, usually upwards, unless the mesh there is very fine. Several metals' bulk conductances are within about 1% of those that a second code, our DFT code, gave by another method, and CoSi's and CuAl2's within 3%. A finer mesh moved most tested bulks' by at most about 1%. In seven films, of Cu, Ru, Mo, NiAl, MoP, CoSi and NbAs, a cutoff of 600 eV, 5 Å more vacuum, denser k-points or a finer mesh for the bands moved r²SCAN's conductance by at most 1.1%, its excess energy by 0.4% and its work function by 0.03 eV (0.7%). ", "lab_check": "The conductance hasn't been checked against measurements. The work functions missed our check, on 24 clean faces of ten elements, in films of 1.5 nm or more, against Derry, Kern and Worth's recommended values (as arXiv:1902.07811 quotes them). On average r²SCAN's were 0.28 eV (5.9%) off, PBEsol's 0.20 eV (4.2%) and RPBE's 0.41 eV (8.7%), mostly too low, where our mark was 5%. Their changes between faces were 38 to 43% off, against a mark of 35%, though about 89% had the right sign.", "results": {"r²SCAN": {"ballistic_conductance_along": {"[001]": {"in_quanta_of_2e2_over_h_per_nm_of_width": 4.76, "per_area_of_the_cross_section_per_fOhm_m2": 0.876, "the_bulk's_per_fOhm_m2": 0.469, "over_the_bulk's": 1.87, "quanta_with_the_chemical_potential_shifted_by_eV": {"-0.2": 5.47, "-0.1": 5.14, "+0.1": 4.64, "+0.2": 4.77}, "conductivity_over_the_bulk's_if_all_states_had_one_lifetime": 1.22}, "[1-10]": {"in_quanta_of_2e2_over_h_per_nm_of_width": 5.61, "per_area_of_the_cross_section_per_fOhm_m2": 1.03, "the_bulk's_per_fOhm_m2": 0.412, "over_the_bulk's": 2.51, "quanta_with_the_chemical_potential_shifted_by_eV": {"-0.2": 5.1, "-0.1": 5.45, "+0.1": 5.96, "+0.2": 6.61}, "conductivity_over_the_bulk's_if_all_states_had_one_lifetime": 1.94}}, "density_of_states_at_the_chemical_potential_per_eV_and_atom_of_the_conductor": 0.529, "the_bulk's_density_of_states": 0.217, "work_function_eV": 4.83, "excess_energy_eV_per_atom": 0.852, "excess_energy_per_nominal_surface_J_m2": 2.18}, "PBEsol": {"lengths_scaled_by": 0.9982, "ballistic_conductance_along": {"[001]": {"in_quanta_of_2e2_over_h_per_nm_of_width": 4.75, "per_area_of_the_cross_section_per_fOhm_m2": 0.875, "the_bulk's_per_fOhm_m2": 0.482, "over_the_bulk's": 1.81, "quanta_with_the_chemical_potential_shifted_by_eV": {"-0.2": 5.47, "-0.1": 5.13, "+0.1": 4.73, "+0.2": 4.86}, "conductivity_over_the_bulk's_if_all_states_had_one_lifetime": 1.2}, "[1-10]": {"in_quanta_of_2e2_over_h_per_nm_of_width": 5.63, "per_area_of_the_cross_section_per_fOhm_m2": 1.04, "the_bulk's_per_fOhm_m2": 0.423, "over_the_bulk's": 2.46, "quanta_with_the_chemical_potential_shifted_by_eV": {"-0.2": 5.13, "-0.1": 5.46, "+0.1": 6.12, "+0.2": 6.79}, "conductivity_over_the_bulk's_if_all_states_had_one_lifetime": 1.91}}, "density_of_states_at_the_chemical_potential_per_eV_and_atom_of_the_conductor": 0.541, "the_bulk's_density_of_states": 0.233, "work_function_eV": 4.87, "excess_energy_eV_per_atom": 0.874, "excess_energy_per_nominal_surface_J_m2": 2.24}, "RPBE": {"lengths_scaled_by": 1.0138, "ballistic_conductance_along": {"[001]": {"in_quanta_of_2e2_over_h_per_nm_of_width": 4.56, "per_area_of_the_cross_section_per_fOhm_m2": 0.827, "the_bulk's_per_fOhm_m2": 0.479, "over_the_bulk's": 1.73, "quanta_with_the_chemical_potential_shifted_by_eV": {"-0.2": 5.33, "-0.1": 4.94, "+0.1": 4.62, "+0.2": 4.71}, "conductivity_over_the_bulk's_if_all_states_had_one_lifetime": 1.13}, "[1-10]": {"in_quanta_of_2e2_over_h_per_nm_of_width": 5.44, "per_area_of_the_cross_section_per_fOhm_m2": 0.987, "the_bulk's_per_fOhm_m2": 0.42, "over_the_bulk's": 2.35, "quanta_with_the_chemical_potential_shifted_by_eV": {"-0.2": 4.9, "-0.1": 5.24, "+0.1": 6.02, "+0.2": 6.74}, "conductivity_over_the_bulk's_if_all_states_had_one_lifetime": 1.83}}, "density_of_states_at_the_chemical_potential_per_eV_and_atom_of_the_conductor": 0.558, "the_bulk's_density_of_states": 0.254, "work_function_eV": 4.63, "excess_energy_eV_per_atom": 0.718, "excess_energy_per_nominal_surface_J_m2": 1.79}, "PBEsol+SOC": {"lengths_scaled_by": 0.9982, "ballistic_conductance_along": {"[001]": {"in_quanta_of_2e2_over_h_per_nm_of_width": 4.7, "per_area_of_the_cross_section_per_fOhm_m2": 0.867, "the_bulk's_per_fOhm_m2": 0.478, "over_the_bulk's": 1.81, "quanta_with_the_chemical_potential_shifted_by_eV": {"-0.2": 5.51, "-0.1": 5.15, "+0.1": 4.71, "+0.2": 4.82}, "conductivity_over_the_bulk's_if_all_states_had_one_lifetime": 1.19}, "[1-10]": {"in_quanta_of_2e2_over_h_per_nm_of_width": 5.21, "per_area_of_the_cross_section_per_fOhm_m2": 0.96, "the_bulk's_per_fOhm_m2": 0.422, "over_the_bulk's": 2.28, "quanta_with_the_chemical_potential_shifted_by_eV": {"-0.2": 5.04, "-0.1": 5.26, "+0.1": 5.78, "+0.2": 6.51}, "conductivity_over_the_bulk's_if_all_states_had_one_lifetime": 1.72}}, "density_of_states_at_the_chemical_potential_per_eV_and_atom_of_the_conductor": 0.538, "the_bulk's_density_of_states": 0.234}}, "agreement_on_the_conductance_per_area": {"[001]": {"range_across_methods_as_percent_of_their_mean": 6, "it_is": "above the bulk's in every method"}, "[1-10]": {"range_across_methods_as_percent_of_their_mean": 8, "it_is": "above the bulk's in every method"}}, "inside_the_film": {"about": "In r²SCAN. The shares of the conductance along [001] weigh each state by its projections on the atoms' spheres, which favour d orbitals.", "layers": 2, "spacings_of_the_top_layers_in_the_bulk_and_here_A": [[2.105, 2.048]], "percent_of_the_conductance_by_layer_from_the_top": [["AlRh", 50.0], ["AlRh", 50.0]]}, "structure_in_r²SCAN": {"repeat_A": [[2.9774, 0.0, 0.0], [0.0, 4.2107, 0.0]], "currents'_directions": {"[001]": [1.0, 0.0, 0.0], "[1-10]": [0.0, 1.0, 0.0]}, "atoms_A": [["Al", 1.489, 0.0, 7.515], ["Rh", 0.0, 2.105, 7.537], ["Al", 1.489, 2.105, 9.585], ["Rh", 0.0, 0.0, 9.563]]}, "run_times": ["r²SCAN relaxation of a bulk crystal, in VASP, 2 runs (2 atoms): 19 to 41 s each on 16 vCPUs (AMD EPYC, Intel Xeon).", "r²SCAN bands of a bulk crystal, in VASP (2 atoms): 330 s on 16 vCPUs (AMD EPYC).", "PBEsol relaxation of a bulk crystal, in VASP, 2 runs (2 atoms): 8 to 13 s each on 16 vCPUs (AMD EPYC).", "PBEsol bands of a bulk crystal, in VASP (2 atoms): 99 s on 16 vCPUs (AMD EPYC).", "RPBE relaxation of a bulk crystal, in VASP, 2 runs (2 atoms): 7 to 17 s each on 16 vCPUs (Intel Xeon).", "RPBE bands of a bulk crystal, in VASP (2 atoms): 109 s on 16 vCPUs (AMD EPYC).", "PBEsol bands with spin–orbit coupling of a bulk crystal, in VASP (2 atoms): 433 s on 16 vCPUs (AMD EPYC).", "PBEsol relaxation of a film, in VASP, 2 runs (4 atoms): 34 to 80 s each on 16 vCPUs (Intel Xeon).", "r²SCAN relaxation of a film, in VASP (4 atoms): 107 s on 16 vCPUs (AMD EPYC).", "r²SCAN single point of a film, in VASP, 2 runs (4 atoms): 120 to 185 s each on 16 vCPUs (AMD EPYC).", "r²SCAN bands of a film, in VASP (4 atoms): 1,060 s on 16 vCPUs (Intel Xeon).", "r²SCAN single point of a bulk crystal, in VASP (2 atoms): 133 s on 16 vCPUs (Intel Xeon).", "PBEsol bands of a film, in VASP (4 atoms): 432 s on 16 vCPUs (AMD EPYC).", "PBEsol single point of a bulk crystal, in VASP (2 atoms): 116 s on 16 vCPUs (Intel Xeon).", "RPBE bands of a film, in VASP (4 atoms): 283 s on 16 vCPUs (AMD EPYC).", "RPBE single point of a bulk crystal, in VASP (2 atoms): 53 s on 16 vCPUs (Intel Xeon).", "PBEsol bands with spin–orbit coupling of a film, in VASP (4 atoms): 1,689 s on 16 vCPUs (Intel Xeon)."]}